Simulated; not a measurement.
{"formula": "PbVF5", "space_group": "I4/m", "property": "refractive index and optical absorption", "method": {"name": "r²SCAN+U by independent particles, moved to HSE06's gap, without excitons, local fields, phonons or spin–orbit coupling", "program": "dft", "known_error": "We have no test on magnets, and in our tests on 54 other crystals with direct gaps over 1.2 eV, it missed the refractive index measured below the gap by 3% on average."}, "notes": ["The onsets share the error of HSE06's gap. In our tests on 44 magnetic insulators of 3d metals, HSE06 missed the measured gap, mostly an edge of absorption, by 0.7 eV on average, and was usually too wide.", "Coordinates of k are in the reciprocal axes of the conventional cell.", "The remaining notes are on the crystal's structure and ground state.", "In our tests on five chlorides and bromides, the gap in r²SCAN with a U was up to 1.5 eV too narrow. We have tested no fluoride, whose gap may be several eV too narrow.", "r²SCAN+U can choose the wrong magnetic order, or give one to a crystal that really has none."], "caution": "Some of these results are doubtful; see the notes after them.", "structure": {"cell": {"a": 14.566, "c": 7.528}, "sites": [["Pb", "8h", 0.0495, 0.2228, 0], ["Pb", "8h", 0.2616, 0.4179, 0], ["V", "4c", 0, 0.5, 0], ["V", "4e", 0, 0, 0.2515], ["V", "8h", 0.1847, 0.6643, 0], ["F", "2a", 0, 0, 0], ["F", "2b", 0, 0, 0.5], ["F", "4d", 0, 0.5, 0.25], ["F", "8h", 0.0611, 0.3828, 0], ["F", "8h", 0.1288, 0.5401, 0], ["F", "8h", 0.2186, 0.2581, 0], ["F", "16i", 0.0411, 0.8752, 0.2459], ["F", "16i", 0.0961, 0.7059, 0.1751], ["F", "16i", 0.1164, 0.2349, 0.3234]], "relaxed_in": "r²SCAN+U (U = 1 eV on V)", "starting_structure": "a calculated one from the Materials Cloud three-dimensional crystals database, as copied in the data set Massive Atomic Diversity"}, "values": {"refractive_index_at_long_wavelengths": 1.67, "electronic_permittivity": 2.79, "refractive_index_at_589_nm": 1.7, "refractive_index_at_589_nm_by_polarisation": {"across c": 1.68, "along c": 1.72}, "birefringence_at_long_wavelengths": 0.029, "birefringence_at_589_nm": 0.042, "abbe_number": 37, "onset_of_direct_absorption_at_1_per_μm_eV": 3.62, "onset_above_band_gap_eV": 0.75, "onset_of_direct_absorption_at_10_per_μm_eV": 3.66, "direct_absorption_at_589_nm_per_μm": 0, "efficiency_of_an_ideal_solar_cell_0.5_μm_thick_by_direct_absorption_percent": 0.7}, "ground_state": {"method": "r²SCAN+U", "program": "dft", "energy_above_hull_meV_per_atom": 17, "magnetic_order": "ferrimagnetic", "kind_of_order_is_decided_in_this_method": false}, "notes_on_the_results": {"notes": ["Every transition is moved up by 1.84 eV, which makes the least direct gap 2.88 eV, as in HSE06. That is also its band gap, to within 0.02 eV.", "The transition across r²SCAN+U's least direct gap, at the zone-boundary point k = (0.5, 0.5, 0.5), is forbidden or nearly so: its Kane energy 2|p|²/m is under 0.01 eV. No transition at that point up to 3.0 eV higher has a mean Kane energy of 1 eV.", "Direct absorption that is under 1 per μm, but can still matter in a thick piece, begins at the least direct gap of 2.88 eV.", "Some polarisation reaches 1 per μm at 3.61 eV, but from 3.90 to 5.09 eV none does, and only at 5.09 eV do they all. By axis, it is first reached at 5.09 eV across c and 3.61 eV along c. In between, the strongest absorption falls back to 0.02 per μm, at 4.27 eV.", "Up to 10 eV, the mean ε₂, smoothed by 0.1 eV, has peaks of 0.65 at 3.7 eV and 0.61 at 6.5 eV.", "Sunlight (AM1.5G) offers 2.6 mA/cm² above the band gap of 2.87 eV, of which a film 500 nm thick on a mirror, with no reflection at its front, absorbs 0.3. With only the radiative loss of a perfect absorber with that gap, a film's efficiency would be 0.7%. That is as uncertain as the absorption near the edge.", "The shift exceeds the gap that it corrects, so the strength of the absorption near the edge is uncertain. Where that absorption is strong, the index is uncertain too, even at long wavelengths. In a magnet one shift for all transitions is crude, and those within an ion's own shell, which colour many such crystals, are missing. If p, d or f levels of Pb form a band edge, spin–orbit coupling mixes them, which can brighten a weak or forbidden transition, though not one that parity forbids, and can shrink the spread between polarisations.", "A weaker band lies below the main absorption, and the onset at 1 per μm may be either's.", "The remaining notes are on the crystal's structure and ground state.", "The magnetic order is undecided, since the lowest states are too close to rank with confidence."]}, "run_times": {"this_property": ["HSE06 single point with band energies (56 atoms, 3×3×3 k-mesh, bands at 2 k-points, spin-polarised): 4.3 min on 32 vCPUs (AMD EPYC).", "r²SCAN+U single point with independent-particle optics (56 atoms, 48 k-points, 12-point k-mesh for the optics, 459 bands, k·p interpolation between the k-points, spin-polarised): 3.0 min on 16 vCPUs (AMD EPYC).", "r²SCAN+U single point with independent-particle optics (56 atoms, 48 k-points, 1 k-point for the optics, 112 empty bands, spin-polarised): 6.0 min on 16 vCPUs (AMD EPYC).", "Together these used 4.7 vCPU-hours."]}}